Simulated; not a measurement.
{"formula": "La2MgPt3Al4", "space_group": "P-4m2", "property": "orbital make-up of the electronic states", "method": {"name": "r²SCAN, with Löwdin's projections of the states", "program": "our DFT code", "known_error": "In our tests on 61 crystals, our DFT code and VASP agreed within 0.05 eV on a centre and 1 point on a share nine times in ten, but another choice of orbitals often changes a share by 10 to 60% of itself, and typically moves a centre by 0.1 eV, or by 0.3 for an early metal's d and 0.7 for a metal's p."}, "notes": ["Our DFT code projects the states on free atoms' orbitals, made orthogonal by Löwdin's method, and our own script averages over energy, so counts and shares are approximate.", "A shell's centre is the mean energy of the middle 80% of its filled states, over all its element's atoms, and its marks are the means around their 10% and 90% points. Its count includes its share of the bonds, so a formally empty shell has one too.", "Energies are from the Fermi level, and states are counted down to −12 eV, or −17 for La 5d and Al 3p. A shell may have gaps between its marks, so its centre is a mean and needn't be a level. Weight in a distant band can pull a mark far out, and the centre too.", "Densities of states are of both spins, and are converged to about 5%, except beside narrow peaks and in dips. Those at the Fermi level are averaged over about 0.1 eV, so beside a steep edge they take in its tail.", "The rest of the states lies in shells that aren't named, such as most elements' outer s, or in no orbital, as between the atoms. Most metals' empty p shells aren't projected on, so their neighbours' counts and shares take in part of that weight.", "The d shell of La is wide enough to take in part of the neighbours' states, so its weight in the filled states and at the Fermi level can be too high.", "The f shell of La is empty in the free atom, so its count is mixed in from other states, and its weight in the filled states and at the Fermi level depends much on the projection.", "These states are calculated without spin–orbit coupling, which would split Pt 5d."], "values": {"filled_shells": {"La 5d": {"electrons_per_atom": 2.2, "centre_eV": -2.3, "lower_mark_eV": -6.0, "upper_mark_eV": -0.2}, "La 4f": {"electrons_per_atom": 0.2, "centre_eV": -1.86, "lower_mark_eV": -4.6, "upper_mark_eV": -0.2}, "Pt 5d": {"electrons_per_atom": 9.0, "centre_eV": -3.61, "lower_mark_eV": -4.9, "upper_mark_eV": -2.2}, "Al 3p": {"electrons_per_atom": 2.3, "centre_eV": -2.79, "lower_mark_eV": -6.7, "upper_mark_eV": -0.3}}, "states_at_the_fermi_level_per_eV_per_atom": 0.62, "mean_states_per_eV_per_atom_in_ranges_from_the_fermi_level": {"−1.5 to 0 eV": 0.55, "−0.3 to 0 eV": 0.77, "0 to 0.3 eV": 0.57, "0 to 1.5 eV": 0.43}, "shares_at_the_fermi_level_percent": {"Al 3p": 43, "La 5d": 30, "Pt 5d": 13, "La 4f": 3, "the rest": 11}, "states_at_the_fermi_level_per_eV_per_atom_of_its_element": {"La 5d": 0.94, "La 4f": 0.086, "Pt 5d": 0.27, "Al 3p": 0.67}}, "structure": {"cell": {"a": 4.318, "c": 10.861}, "sites": [["La", "2g", 0, 0.5, 0.2601], ["Mg", "1a", 0, 0, 0], ["Pt", "1b", 0.5, 0.5, 0], ["Pt", "2g", 0, 0.5, 0.6258], ["Al", "1c", 0.5, 0.5, 0.5], ["Al", "1d", 0, 0, 0.5], ["Al", "2g", 0, 0.5, 0.8563]], "relaxed_in": "r²SCAN", "starting_structure": "a calculated one from the Alexandria database"}, "ground_state": {"method": "r²SCAN", "program": "our DFT code", "energy_above_hull_meV_per_atom": 54, "magnetic_order": "none"}, "notes_on_the_results": {"notes": ["Within 1.5 eV of the Fermi level the density of states, per eV and atom and averaged over about 0.1 eV, is highest (0.84) at −0.25 eV. It stays above half of that from −1.08 to +0.68 eV. Within 1.5 eV of the Fermi level it is lowest (0.30) at +1.15 eV."]}, "run_times": {"this_property": ["Our DFT code, r²SCAN single point with density of states (10 atoms, 256 k-points, 1,350-point k-mesh for the density of states): 26 s on 16 vCPUs (AMD EPYC)."]}}